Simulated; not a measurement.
{"formula": "Ca3Al2Si3O12", "space_group": "Ia-3d", "property": "relaxed structure and ground state", "method": {"name": "vdW-DF2", "program": "VASP 6.6.1", "in_general": "The crystal is relaxed with density functional theory in VASP, a plane-wave PAW code, using vdW-DF2, a nonlocal van der Waals functional, with spin. DFT starts from a learned potential's guess (PET-MAD or PET-OMat) where that lies near the starting structure, and from the starting structure too where the guess goes far. A few collinear magnetic orders are tried wherever a moment survives, and the relaxation keeps the starting symmetry unless such an order lowers it. All this is at 0 K, for perfectly ordered crystals, without zero-point energy, spin–orbit coupling or a Hubbard U. VASP gives the energies, forces and stresses, and our own optimiser moves the atoms and the cell, with the stress corrected for the finite cutoff."}, "structure": {"cell": {"a": 12.07}, "sites": [["Ca", "24c", 0.125, 0, 0.25], ["Al", "16a", 0, 0, 0], ["Si", "24d", 0.375, 0, 0.25], ["O", "96h", 0.0381, 0.0447, 0.6516]], "relaxed_in": "vdW-DF2", "starting_structure": "a measured one from the Crystallography Open Database", "before_relaxation": {"space_group": "Ia-3d", "cell": {"a": 11.847}, "sites": [["Ca", "24c", 0.125, 0, 0.25], ["Al", "16a", 0, 0, 0], ["Si", "24d", 0.375, 0, 0.25], ["O", "96h", 0.0382, 0.0453, 0.6514]]}}, "values": {"volume_Å3_per_atom": 10.99, "density_g_per_cm3": 3.4, "formation_energy_eV_per_atom": -3.306, "band_gap_eV": 4.88, "least_direct_gap_eV": 4.88, "magnetic_order": "none"}, "measured": ["Measured at 293 K: a = 11.847 Å (Geiger and Armbruster, American Mineralogist 82, 740, 1997; COD 9001868). The relaxed volume is 5.8% larger. In the measured cell, the relaxed fractional coordinates put every atom within 0.01 Å of its measured place."], "notes_on_the_results": {"notes": ["Relaxed Ca₃Al₂Si₃O₁₂: space group Ia-3d, 80 atoms in the primitive cell, 10.99 Å³ per atom, 3.40 g/cm³", "Neighbours: Ca has 8 O (4 at 2.36 and 4 at 2.54 Å). Al has 6 O at 1.96 Å [AlO₆ octahedron]. Si has 4 O at 1.67 Å [SiO₄ tetrahedron, angles 102 to 113°]. O has 1 Si at 1.67 Å, 1 Al at 1.96 Å (Si–O–Al 136°) and 2 Ca at 2.36 and 2.54 Å. The shortest Ca–Si distance is 3.02 Å, Ca–Al 3.37 Å, Al–Si 3.37 Å, Ca–Ca 3.70 Å and Si–Si 3.70 Å.", "Formation energy: −3.306 eV per atom, from fcc Ca (space group Fm-3m), fcc Al (space group Fm-3m), Si (space group Fd-3m) and O₂ molecules.", "Magnetism: no moments survive from a start with parallel spins.", "Band gap (vdW-DF2): 4.88 eV, direct, at Γ."]}, "run_times": {"this_calculation": ["The learned potential PET-MAD, first guess at the structure, which DFT may not use (80 atoms): 11 s on 4 vCPUs (Intel Xeon).", "VASP, vdW-DF2 single point, 2 runs (80 atoms): 5.2 min (3×3×3 k-mesh) and 6.5 min (2×2×2 k-mesh, spin-polarised, light settings) on 32 vCPUs.", "The learned potential PET-OMat, finite-difference Hessian to precondition DFT's relaxation (80 atoms): 13 s on 4 vCPUs (AMD EPYC).", "VASP, vdW-DF2 relaxation (80 atoms, 2×2×2 k-mesh, 4 steps): 14 min on 32 vCPUs (AMD EPYC).", "VASP, vdW-DF2 single point with band energies (80 atoms, 3×3×3 k-mesh, bands at 10 k-points): 11 min on 32 vCPUs (AMD EPYC).", "Together these used 20 vCPU-hours."]}}